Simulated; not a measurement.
{"formula": "K2In3Cl8", "space_group": "C2/m", "property": "orbital make-up of the electronic states", "method": {"name": "r²SCAN+rVV10, with Löwdin's projections of the states", "program": "our DFT code", "known_error": "In our tests on 61 crystals, our DFT code and VASP agreed within 0.05 eV on a centre and 1 point on a share nine times in ten, but another choice of orbitals often changes a share by 10 to 60% of itself, and typically moves a centre by 0.1 eV, or by 0.3 for an early metal's d and 0.7 for a metal's p."}, "notes": ["Our DFT code projects the states on free atoms' orbitals, made orthogonal by Löwdin's method, and our own script averages over energy, so counts and shares are approximate.", "A shell's centre is the mean energy of the middle 80% of its filled states, over all its element's atoms, and its marks are the means around their 10% and 90% points. Its count includes its share of the bonds, so a formally empty shell has one too.", "Energies are from the Fermi level, and states are counted down to −17 eV. A shell may have gaps between its marks, so its centre is a mean and needn't be a level. Weight in a distant band can pull a mark far out, and the centre too.", "Densities of states are of both spins, and are converged to about 5%, except beside narrow peaks and in dips. Those at the Fermi level are averaged over about 0.1 eV, so beside a steep edge they take in its tail.", "The empty d shell of K isn't projected on, though those of Ca, Sr and Ba are. So the other atoms' figures take in part of that weight, and can read up to about a fifth higher than they would beside one of those three.", "The rest of the states lies in shells that aren't named, such as most elements' outer s, or in no orbital, as between the atoms. Most metals' empty p shells aren't projected on, so their neighbours' counts and shares take in part of that weight.", "These states are calculated without spin–orbit coupling, which would split In 5p."], "caution": "The crystal's structure or ground state is in some doubt; see the notes after the results.", "values": {"filled_shells": {"K 3p": {"electrons_per_atom": 6.0, "centre_eV": -14.04, "lower_mark_eV": -14.1, "upper_mark_eV": -14.0}, "In 5s": {"electrons_per_atom": 1.2, "centre_eV": -5.17, "lower_mark_eV": -10.3, "upper_mark_eV": -0.2}, "In 5p": {"electrons_per_atom": 1.2, "centre_eV": null, "lower_mark_eV": null, "upper_mark_eV": -3.2}, "Cl 3p": {"electrons_per_atom": 5.5, "centre_eV": -4.02, "lower_mark_eV": -5.8, "upper_mark_eV": -3.0}}, "states_at_the_fermi_level_per_eV_per_atom": 0.17, "mean_states_per_eV_per_atom_in_ranges_from_the_fermi_level": {"−1.5 to 0 eV": 0.051, "−0.3 to 0 eV": 0.22, "0 to 0.3 eV": 0.25, "0 to 1.5 eV": 0.051}, "shares_at_the_fermi_level_percent": {"In 5s": 64, "Cl 3p": 30, "In 5p": 1, "the rest": 5}, "states_at_the_fermi_level_per_eV_per_atom_of_its_element": {"In 5s": 0.47, "In 5p": 0.009, "Cl 3p": 0.084}}, "structure": {"cell": {"a": 12.391, "b": 7.098, "c": 8.294, "beta": 93.81}, "sites": [["K", "4i", 0.3095, 0, 0.8902], ["In", "2a", 0, 0, 0], ["In", "4h", 0, 0.2131, 0.5], ["Cl", "4i", 0.1605, 0, 0.1946], ["Cl", "4i", 0.3674, 0, 0.5411], ["Cl", "8j", 0.0861, 0.2504, 0.8306]], "relaxed_in": "r²SCAN+rVV10", "starting_structure": "a calculated one from the Alexandria database"}, "ground_state": {"method": "r²SCAN+rVV10", "program": "our DFT code", "energy_above_hull_meV_per_atom": 61, "magnetic_order": "none"}, "notes_on_the_results": {"notes": ["Part of In 5p lies far down, among the s bands, which pull its lower mark down to −16.6 eV, and can pull its centre too, which comes out at −7.72 eV, so neither is given as a value.", "Within 1.5 eV of the Fermi level the density of states, per eV and atom and averaged over about 0.1 eV, is highest (0.27) at +0.20 eV. It stays above half of that from −0.33 to +0.33 eV. Unaveraged, it is under 0.002, as in a gap or a very light band, from about −2.17 to −0.37 eV.", "The remaining notes are on the crystal's structure and ground state.", "In our runs, under 1% of the halogen-rich crystals that began from a measured structure were metals without moments. So the real crystal may distort, split its valences or take moments, and have a gap, though HSE06 seldom opened one in such a metal's own structure."]}, "run_times": {"this_property": ["Our DFT code, r²SCAN+rVV10 single point with density of states (13 atoms, 180 k-points, 968-point k-mesh for the density of states): 93 s on 16 vCPUs (Intel Xeon)."]}}